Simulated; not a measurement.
{"conductor": "NbSi2 (C40)", "space_group": "P6_222 (180)", "shape": "a free-standing (0001) film", "atoms_in_the_bare_cut's_repeat": "Nb6Si12", "nominal_thickness_nm_at_r²SCAN's_lattice": 1.32, "series": ["The (0001) films of NbSi2 (C40)", "Conductors' bare films of about 1.15 nm in thickness"], "about": "The ballistic conductance counts the channels that are open along the current, with the atoms at rest. It's the most that this perfect periodic structure could pass, with ideal contacts, and isn't a resistivity: a real line conducts far less once it's longer than a mean free path, and roughness can scatter its surface's states most.", "method": "Plane-wave PAW DFT in VASP, in r²SCAN, PBEsol, RPBE and PBEsol+SOC, at 450 eV, with the datasets Si and Nb_pv, about 15 Å of vacuum and no dipole correction. The structure is r²SCAN's, and in PBEsol and RPBE it's scaled evenly to that method's own bulk volume, without being relaxed again. PBEsol+SOC adds spin–orbit coupling to PBEsol's converged potential, without further self-consistency. The self-consistent run, which gives the work function, has a Gaussian smearing of 0.06 eV, and k-points that span 60 Å or more. In its fixed potential we took the bands and their slopes at 111 k-points in r²SCAN. Our own script then continued each level linearly across its cell of that mesh, found the chemical potential at 300 K, and averaged the number of open channels over the electrons' energies. The bulk's values are calculated likewise, along the same direction. The nominal thickness is that of a layer that holds the conductor's atoms at the bulk's mean volume for an atom. The excess energy is at 0 K, over as much of the bulk crystal as its atoms make. 1 fΩ m² is 10⁻¹⁵ Ω m², and one quantum is 77.5 µS.", "structure_found_by": "It's a flat cut through the crystal. It keeps r²SCAN's bulk lattice along its plane, in the shortest repeat. PBEsol relaxed all its atoms, both as cut and from a shaken start with no symmetry. The shaken one ended no lower, to within 7 meV, so r²SCAN then relaxed the other. Longer repeats and other packings weren't searched, so it needn't be the lowest form, and a real film might reconstruct or break up. r²SCAN's relaxation has 0.1 eV of smearing, and k-points that span 40 Å or more. With those it also tried a start with parallel moments and one with mixed signs. No moment of 0.1 μB stayed that lowers the cell by 3 meV, so the final runs start with no spin.", "tests": "Our sums gave free electrons' exact conductance within 1% in one, two and three dimensions, but they can miscount at a node or a small gap, usually upwards, unless the mesh there is very fine. Several metals' bulk conductances are within about 1% of those that a second code, our DFT code, gave by another method, and CoSi's and CuAl2's within 3%. A finer mesh moved most tested bulks' by at most about 1%. In seven films, of Cu, Ru, Mo, NiAl, MoP, CoSi and NbAs, a cutoff of 600 eV, 5 Å more vacuum, denser k-points or a finer mesh for the bands moved r²SCAN's conductance by at most 1.1%, its excess energy by 0.4% and its work function by 0.03 eV (0.7%). ", "lab_check": "The conductance hasn't been checked against measurements. The work functions missed our check, on 24 clean faces of ten elements, in films of 1.5 nm or more, against Derry, Kern and Worth's recommended values (as arXiv:1902.07811 quotes them). On average r²SCAN's were 0.28 eV (5.9%) off, PBEsol's 0.20 eV (4.2%) and RPBE's 0.41 eV (8.7%), mostly too low, where our mark was 5%. Their changes between faces were 38 to 43% off, against a mark of 35%, though about 89% had the right sign.", "results": {"r²SCAN": {"ballistic_conductance_along": {"[11-20]": {"in_quanta_of_2e2_over_h_per_nm_of_width": 7.74, "per_area_of_the_cross_section_per_fOhm_m2": 0.455, "the_bulk's_per_fOhm_m2": 0.358, "over_the_bulk's": 1.27, "quanta_with_the_chemical_potential_shifted_by_eV": {"-0.2": 8.32, "-0.1": 8.7, "+0.1": 7.57, "+0.2": 7.58}, "conductivity_over_the_bulk's_if_all_states_had_one_lifetime": 0.928}, "[10-10]": {"in_quanta_of_2e2_over_h_per_nm_of_width": 7.3, "per_area_of_the_cross_section_per_fOhm_m2": 0.429, "the_bulk's_per_fOhm_m2": 0.344, "over_the_bulk's": 1.25, "quanta_with_the_chemical_potential_shifted_by_eV": {"-0.2": 8.01, "-0.1": 8.47, "+0.1": 7.25, "+0.2": 7.27}, "conductivity_over_the_bulk's_if_all_states_had_one_lifetime": 0.876}}, "density_of_states_at_the_chemical_potential_per_eV_and_atom_of_the_conductor": 0.617, "the_bulk's_density_of_states": 0.327, "work_function_eV": 4.04, "excess_energy_eV_per_atom": 0.33, "excess_energy_per_nominal_surface_J_m2": 2.38}, "PBEsol": {"lengths_scaled_by": 0.9958, "ballistic_conductance_along": {"[11-20]": {"in_quanta_of_2e2_over_h_per_nm_of_width": 7.72, "per_area_of_the_cross_section_per_fOhm_m2": 0.456, "the_bulk's_per_fOhm_m2": 0.36, "over_the_bulk's": 1.27, "quanta_with_the_chemical_potential_shifted_by_eV": {"-0.2": 8.15, "-0.1": 8.52, "+0.1": 7.73, "+0.2": 8.03}, "conductivity_over_the_bulk's_if_all_states_had_one_lifetime": 0.924}, "[10-10]": {"in_quanta_of_2e2_over_h_per_nm_of_width": 7.36, "per_area_of_the_cross_section_per_fOhm_m2": 0.435, "the_bulk's_per_fOhm_m2": 0.349, "over_the_bulk's": 1.25, "quanta_with_the_chemical_potential_shifted_by_eV": {"-0.2": 7.83, "-0.1": 8.26, "+0.1": 7.52, "+0.2": 7.67}, "conductivity_over_the_bulk's_if_all_states_had_one_lifetime": 0.881}}, "density_of_states_at_the_chemical_potential_per_eV_and_atom_of_the_conductor": 0.663, "the_bulk's_density_of_states": 0.353, "work_function_eV": 4.1, "excess_energy_eV_per_atom": 0.344, "excess_energy_per_nominal_surface_J_m2": 2.5}, "RPBE": {"lengths_scaled_by": 1.0076, "ballistic_conductance_along": {"[11-20]": {"in_quanta_of_2e2_over_h_per_nm_of_width": 7.64, "per_area_of_the_cross_section_per_fOhm_m2": 0.446, "the_bulk's_per_fOhm_m2": 0.354, "over_the_bulk's": 1.26, "quanta_with_the_chemical_potential_shifted_by_eV": {"-0.2": 8.11, "-0.1": 8.73, "+0.1": 7.76, "+0.2": 8.18}, "conductivity_over_the_bulk's_if_all_states_had_one_lifetime": 0.886}, "[10-10]": {"in_quanta_of_2e2_over_h_per_nm_of_width": 7.39, "per_area_of_the_cross_section_per_fOhm_m2": 0.431, "the_bulk's_per_fOhm_m2": 0.342, "over_the_bulk's": 1.26, "quanta_with_the_chemical_potential_shifted_by_eV": {"-0.2": 7.85, "-0.1": 8.53, "+0.1": 7.37, "+0.2": 7.71}, "conductivity_over_the_bulk's_if_all_states_had_one_lifetime": 0.854}}, "density_of_states_at_the_chemical_potential_per_eV_and_atom_of_the_conductor": 0.74, "the_bulk's_density_of_states": 0.365, "work_function_eV": 3.94, "excess_energy_eV_per_atom": 0.296, "excess_energy_per_nominal_surface_J_m2": 2.1}, "PBEsol+SOC": {"lengths_scaled_by": 0.9958, "ballistic_conductance_along": {"[11-20]": {"in_quanta_of_2e2_over_h_per_nm_of_width": 7.57, "per_area_of_the_cross_section_per_fOhm_m2": 0.447, "the_bulk's_per_fOhm_m2": 0.36, "over_the_bulk's": 1.24, "quanta_with_the_chemical_potential_shifted_by_eV": {"-0.2": 7.94, "-0.1": 8.3, "+0.1": 7.67, "+0.2": 7.99}, "conductivity_over_the_bulk's_if_all_states_had_one_lifetime": 0.884}, "[10-10]": {"in_quanta_of_2e2_over_h_per_nm_of_width": 7.25, "per_area_of_the_cross_section_per_fOhm_m2": 0.428, "the_bulk's_per_fOhm_m2": 0.349, "over_the_bulk's": 1.23, "quanta_with_the_chemical_potential_shifted_by_eV": {"-0.2": 7.64, "-0.1": 8.07, "+0.1": 7.47, "+0.2": 7.63}, "conductivity_over_the_bulk's_if_all_states_had_one_lifetime": 0.849}}, "density_of_states_at_the_chemical_potential_per_eV_and_atom_of_the_conductor": 0.661, "the_bulk's_density_of_states": 0.354}}, "agreement_on_the_conductance_per_area": {"[11-20]": {"range_across_methods_as_percent_of_their_mean": 2, "it_is": "above the bulk's in every method"}, "[10-10]": {"range_across_methods_as_percent_of_their_mean": 2, "it_is": "above the bulk's in every method"}}, "inside_the_film": {"about": "In r²SCAN. The shares of the conductance along [11-20] weigh each state by its projections on the atoms' spheres, which favour d orbitals.", "layers": 6, "spacings_of_the_top_layers_in_the_bulk_and_here_A": [[2.196, 2.193], [2.196, 2.206], [2.196, 2.197]], "percent_of_the_conductance_by_layer_from_the_top": [["NbSi2", 27.6], ["NbSi2", 13.7], ["NbSi2", 8.7], ["NbSi2", 8.7], ["NbSi2", 13.7], ["NbSi2", 27.6]]}, "structure_in_r²SCAN": {"repeat_A": [[4.8062, 0.0, 0.0], [2.4031, 4.1623, 0.0]], "currents'_directions": {"[11-20]": [1.0, 0.0, 0.0], "[10-10]": [0.866, -0.5, 0.0]}, "atoms_A": [["Si", 3.64, 4.887, 7.478], ["Si", 5.972, 3.438, 7.478], ["Nb", 3.605, 2.081, 7.551], ["Si", 7.196, 5.469, 9.674], ["Si", 2.416, 2.855, 9.674], ["Nb", 4.806, 4.162, 9.737], ["Si", 3.539, 3.493, 11.909], ["Si", 6.073, 4.832, 11.909], ["Nb", 1.202, 2.081, 11.887], ["Si", 3.539, 4.832, 14.091], ["Si", 6.073, 3.493, 14.091], ["Nb", 3.605, 2.081, 14.113], ["Si", 7.222, 5.469, 16.326], ["Si", 2.39, 2.855, 16.326], ["Nb", 4.806, 4.162, 16.263], ["Si", 3.64, 3.438, 18.522], ["Si", 5.972, 4.887, 18.522], ["Nb", 1.202, 2.081, 18.449]]}, "run_times": ["r²SCAN relaxation of a bulk crystal, in VASP, 2 runs (9 atoms): 94 to 308 s each on 16 vCPUs (AMD EPYC).", "r²SCAN bands of a bulk crystal, in VASP (9 atoms): 323 s on 32 vCPUs (AMD EPYC).", "PBEsol relaxation of a bulk crystal, in VASP, 2 runs (9 atoms): 70 to 167 s each on 16 vCPUs (AMD EPYC).", "PBEsol bands of a bulk crystal, in VASP (9 atoms): 148 s on 32 vCPUs (AMD EPYC).", "RPBE relaxation of a bulk crystal, in VASP, 2 runs (9 atoms): 39 to 211 s each on 16 vCPUs (AMD EPYC).", "RPBE bands of a bulk crystal, in VASP (9 atoms): 191 s on 32 vCPUs (Intel Xeon).", "PBEsol bands with spin–orbit coupling of a bulk crystal, in VASP (9 atoms): 907 s on 32 vCPUs (AMD EPYC).", "PBEsol relaxation of a film, in VASP, 2 runs (18 atoms): 769 to 841 s each on 16 vCPUs (AMD EPYC, Intel Xeon).", "r²SCAN relaxation of a film, in VASP (18 atoms): 2,094 s on 16 vCPUs (AMD EPYC).", "r²SCAN single point of a film, in VASP, 2 runs (18 atoms): 2,150 to 5,405 s each on 16 vCPUs (AMD EPYC).", "r²SCAN bands of a film, in VASP (18 atoms): 2,098 s on 16 vCPUs (Intel Xeon).", "r²SCAN single point of a bulk crystal, in VASP (9 atoms): 64 s on 16 vCPUs (AMD EPYC).", "PBEsol bands of a film, in VASP (18 atoms): 1,131 s on 16 vCPUs (Intel Xeon).", "PBEsol single point of a bulk crystal, in VASP (9 atoms): 87 s on 16 vCPUs (AMD EPYC).", "RPBE bands of a film, in VASP (18 atoms): 2,376 s on 16 vCPUs (AMD EPYC).", "RPBE single point of a bulk crystal, in VASP (9 atoms): 63 s on 16 vCPUs (AMD EPYC).", "PBEsol bands with spin–orbit coupling of a film, in VASP (18 atoms): 4,138 s on 16 vCPUs (AMD EPYC)."]}